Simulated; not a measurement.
{"property": "capture of carriers at a defect's level", "host": "crystalline InGaZnO₄, with Ga and Zn ordered in rows", "formula": "InGaZnO4", "space_group": "P2/m", "defect": "N on a site of O next to Zn on a site of Ga", "symbol": "N_O–Zn_Ga", "level": "(+2/+1)", "lies_on": "site 1 of O's 4 kinds (2 Ga and 2 Zn at a mean 1.99 Å in the crystal)", "method": "Every value is calculated by DFT, and not measured, in our plane-wave PAW DFT code. Each is under its method's name: the screened hybrid HSE06; DD-r²SCAN, which is r²SCAN with a share of 1/ε∞ = 0.247 of unscreened exact exchange; the middle-range hybrid HISS; or plain r²SCAN, whose gap is too narrow. The cell has 168 sites, on r²SCAN's lattice, with one mean-value k-point and smooth cutoffs centred on 510 eV (HSE06 and HISS) and 540 eV (DD-r²SCAN and r²SCAN). Each charge's start came from a search of many sites, shapes and spins in r²SCAN and HSE06, on an earlier build. HSE06 relaxed those starts. To find two states that a downhill path joins, one charge's structure is then given the other charge and relaxed. Each method relaxed both states at those spins, and followed each along the line through the minima, with closed shells kept unpolarised. Lower electronic states were searched for at both minima's structures, and not at the other points. The points take a looser SCF tolerance than the default, which moved a test's energy by under 0.2 meV. Where the carrier leaves its orbital on the defect, the difference of the two curves is extended as a straight line. Levels have Kumagai and Oba's correction (Phys. Rev. B 89, 195205), and count from that method's own band edges. The ions beyond the cell are added, as a second vibration that a point charge displaces, to the relaxation energies, Huang–Rhys factors, light, barriers and cross-sections. Cross-sections follow Alkauskas, Yan and Van de Walle (Phys. Rev. B 90, 075202), on each method's anharmonic curves. All take HSE06's electron–phonon coupling with the bands within 26 meV of the edge, uncorrected for the cell's charge, and a point charge's Sommerfeld factor at HSE06's harmonic mean mass. That analysis is by our own code. There is no spin–orbit coupling, dispersion term, vibrational entropy or narrowing of the gap by vibrations.", "lab_check": {"result": "This kind missed most of the marks that were set before it was compared with measurements. Only its levels passed. The figures are HSE06's, mostly for Si, Ge and GaN, and no gate oxide or silicon nitride was checked.", "levels": "Passed in HSE06 and DD-r²SCAN, and missed in the other two. 55 of 57 were found, and missed by 0.13 eV on average (10% of the gap), and by up to 0.67. DD-r²SCAN's missed by 0.13, HISS's by 0.18 and r²SCAN's by 0.28. Differences within a host missed by 0.14 eV, which is 90% of their mean size, though those over 0.2 eV had the right sign in 93% of pairs. The only three in oxides (Ga₂O₃ and ZnO) were all about 0.4 eV too shallow (34 to 71% of their depth). HSE06's gaps of GaN and AlN are 8% too narrow, and the other hybrids' 5 to 16% too wide. Oxides' gaps may be further off.", "relaxation_energies": "Missed. 20 were too large by 0.17 eV on average (53% of the measured mean), as an offset and not a factor, and the other hybrids' were larger still. In GaN about 0.07 eV of that comes from how the measured ones are defined. Changes within a host were good to 28%, and those over 0.1 eV had the right sign in 96% of pairs. Ten phonon energies were 37% too low, largely as they leave out the ions beyond the cell.", "light": "Missed. All 16 energies were too low, by 0.45 eV on average (17%; DD-r²SCAN's missed by 12% and HISS's by 11%) and by up to 1.3 in ZnO, though changes over 0.2 eV within a host all had the right sign. Ten widths in GaN were within 11% on average, but their order was unreliable.", "cross_sections": "Missed badly. 30 of 44 got a value. The 16 that release under three times their relaxation energy were off by a median factor of 10, and by up to 10⁵. The other 14 were off by a median factor of about 6,000, and by up to 10¹⁰ or more, nearly all too low, as were all 7 at attractive centres.", "barriers": "Missed. The cross-sections' own had a value for only 11, which missed by 0.02 eV on average, or as much as their size. Of the 16 classical barriers on the curves, 8 were under 0.1 eV, and the rest were 0.12 to 2.3 eV. So a high barrier or a small cross-section here doesn't show that the real capture is slow."}, "known_error": "A random sample, of 69 levels of 25 defects, was repeated in HSE06 in a cell about twice as large, at one k-point. In gaps over 2 eV the levels moved by 0.3% of the gap on average, the relaxation energies by 1.5% of their mean and the barriers by 5% of theirs. In narrower gaps those were 1.3%, 7% and 27%, the last mostly in a few cases. Cross-sections typically moved under twofold, but at worst by over 10⁵ (in Ge). By the later, fuller set of those repeats, about one in nine distances between the minima, and one in seven Huang–Rhys factors, moved by 10% or more. Searching 26 crossings in all coordinates changed their barriers by about 20% of their mean, and lowered 5 by over 0.1 eV. In a small cell, VASP's HSE06 repeated 172 sums of the two relaxation energies to 0.3% of their mean in the wider gaps, and to 0.5% in the narrower. In one more it ended in another electronic state, and was 55% higher. A barrier that rests on an extended curve is rough. Searching 61 defects again, with three times the random moves, found a lower state at 7 of their 183 stable charges (4%).", "definitions": "Q is the mass-weighted distance along the straight line from the higher charge's minimum (x = 0) to the lower's (x = 1). A charge's relaxation energy is its energy at the other's structure above its own minimum. Its phonon energy is from the cell's curvature along Q about that minimum, and its Huang–Rhys factor counts the phonons in its relaxation. A barrier on the curves is the least classical energy at which the two states meet, with the carrier at its band's edge. Tunnelling or a crossing off the line can make a real activation energy far lower, and a repulsive centre's field adds to it. Marcus's is (released − λ)²/4λ, for the mean relaxation energy λ, where the two are within twofold. A capture is inverted if it releases more than the final charge's relaxation energy. Light's energies are vertical ones, between the level and that band's edge. They're given where they lie in the gap and both charges keep the carrier on the defect, and don't show that it glows. A width is at half height, for a Gaussian. It takes one vibration along the line for all those in the cell, and so is narrower than they would give wherever soft and stiff ones both take part. A cross-section is for direct capture by many phonons alone, into one final structure, and is the coefficient over √(3kT/m), with the density-of-states mass. It leaves out capture through excited or hydrogen-like states, other vibrations, Auger capture and light, so a real one can be far larger. The carrier is taken to be in its band, though many oxides trap holes by themselves. A host's atom between the sites, with an empty site beside it, has sometimes just swung aside by about 1 Å, with its bonds whole. A small v is a vacancy.", "notes_with_values_in_HSE06_unless_they_name_another_method": ["Some of these results are doubtful; see the notes after them."], "band_gap_eV": {"HSE06": 3.02, "DD-r²SCAN": 4.08, "HISS": 4.04, "r²SCAN": 1.79}, "level_above_valence_band_eV": {"HSE06": 1.12, "DD-r²SCAN": 1.74, "HISS": 1.67, "r²SCAN": 0.22}, "distance_between_the_minima_u½Å": {"HSE06": 4.63, "DD-r²SCAN": 4.64, "HISS": 4.51, "r²SCAN": 4.49}, "longest_move_of_an_atom_Å": {"HSE06": 0.4, "DD-r²SCAN": 0.39, "HISS": 0.36, "r²SCAN": 0.4}, "part_of_each_relaxation_energy_from_ions_beyond_the_cell_eV": 0.26, "states": [{"charge": 2, "net_spin_μB": 2, "structure_in_HSE06": "One N lies 0.93 Å from a 4-fold site of O, with 1 O at 1.23 Å and 1 Ga at 2.02 Å. One Zn lies on a 5-fold site of Ga, with 4 O at 1.91 to 2.02 Å. Those two atoms are 3.23 Å apart. Of the host's other atoms, these have drawn together: In–O from 3.38 to 2.46 Å and Ga–O from 2.15 to 1.80 Å. Of the host's other atoms, these have drawn apart: O–In from 2.21 to 3.06 Å.", "relaxation_is_a_rough_one_from_an_extended_curve_in": "r²SCAN", "relaxation_energy_eV": {"HSE06": 1.23, "DD-r²SCAN": 1.36, "HISS": 1.45, "r²SCAN": 0.83}, "phonon_energy_meV": {"HSE06": 22, "DD-r²SCAN": 23, "HISS": 24, "r²SCAN": 20}, "Huang_Rhys_factor": {"HSE06": 47.0, "DD-r²SCAN": 51.0, "HISS": 54.0, "r²SCAN": 32.0}}, {"charge": 1, "net_spin_μB": 1, "structure_in_HSE06": "One N lies 0.82 Å from a 4-fold site of O, with 1 O at 1.34 Å, 1 Ga at 1.89 Å and 2 Zn at 2.19 to 2.20 Å. One Zn lies on a 5-fold site of Ga, with 4 O at 1.91 to 2.01 Å. Those two atoms are 3.16 Å apart. Of the host's other atoms, these have drawn apart: O–In from 2.21 to 3.01 Å.", "relaxation_energy_eV": {"HSE06": 1.44, "DD-r²SCAN": 1.52, "HISS": 1.58, "r²SCAN": 1.21}, "phonon_energy_meV": {"HSE06": 24, "DD-r²SCAN": 24, "HISS": 25, "r²SCAN": 22}, "Huang_Rhys_factor": {"HSE06": 54.0, "DD-r²SCAN": 56.0, "HISS": 57.0, "r²SCAN": 47.0}}], "electron_capture": {"reaction": "N_O–Zn_Ga(+2) + e⁻ → N_O–Zn_Ga(+1)", "centre": "attractive", "energy_released_eV": {"HSE06": 1.9, "DD-r²SCAN": 2.34, "HISS": 2.37, "r²SCAN": 1.58}, "barrier_rests_on_an_extended_curve_in": "r²SCAN", "barrier_on_the_curves_eV": {"HSE06": 0.04, "r²SCAN": 0.03}, "Marcus's_barrier_eV": {"HSE06": 0.06, "DD-r²SCAN": 0.14, "HISS": 0.12, "r²SCAN": 0.08}, "emitted_light_eV": {"HSE06": 0.47, "DD-r²SCAN": 0.82, "HISS": 0.79, "r²SCAN": 0.37}, "its_width_at_0_K_eV": {"DD-r²SCAN": 0.49, "HISS": 0.51}, "absorbed_light_that_frees_the_carrier_eV": {"DD-r²SCAN": 3.7, "HISS": 3.82}, "doubts_on_the_cross_section": "An attractive centre often captures much faster through its hydrogen-like states.", "direct_multiphonon_cross_section_at_300_K_cm²": {"HSE06": 2.8e-15, "DD-r²SCAN": 2.2e-16, "HISS": 3.6e-16, "r²SCAN": 4e-15}, "its_range_among_the_hybrids_in_decades": 1.1, "in_HSE06": {"coupling_eV_per_u½Å": 0.0053, "coupling_taken_at": "N_O–Zn_Ga(+1)", "Sommerfeld_factor_at_300_K": 14.0, "coefficient_at_300_K_cm³_per_s": 6.5e-08, "cross_section_cm²": {"150 K": 3.5e-15, "450 K": 2.4e-15}, "its_activation_energy_near_300_K_eV": -0.01}}, "hole_capture": {"reaction": "N_O–Zn_Ga(+1) + h⁺ → N_O–Zn_Ga(+2)", "centre": "repulsive", "energy_released_eV": {"HSE06": 1.12, "DD-r²SCAN": 1.74, "HISS": 1.67, "r²SCAN": 0.22}, "barrier_rests_on_an_extended_curve_in": "DD-r²SCAN", "barrier_on_the_curves_eV": {"HSE06": 0.0, "DD-r²SCAN": 0.04, "HISS": 0.01}, "Marcus's_barrier_eV": {"HSE06": 0.01, "DD-r²SCAN": 0.02, "HISS": 0.0, "r²SCAN": 0.16}, "emitted_light_eV": {"DD-r²SCAN": 0.38, "HISS": 0.22}, "absorbed_light_that_frees_the_carrier_eV": {"HSE06": 2.55, "DD-r²SCAN": 3.26, "HISS": 3.25, "r²SCAN": 1.42}, "doubts_on_the_cross_section": "The coupling along the line is very weak, as it is where symmetry forbids it, so other vibrations, or a band just past the edge, may carry the capture.", "direct_multiphonon_cross_section_at_300_K_cm²": {"HSE06": 1.4e-19, "DD-r²SCAN": 5.3e-20, "HISS": 1e-19, "r²SCAN": 3.5e-22}, "its_range_among_the_hybrids_in_decades": 0.4, "in_HSE06": {"coupling_eV_per_u½Å": 0.0019, "coupling_taken_at": "N_O–Zn_Ga(+2)", "Sommerfeld_factor_at_300_K": 0.00055, "coefficient_at_300_K_cm³_per_s": 1.1e-12, "cross_section_cm²": {"150 K": 1.7e-20, "450 K": 3.4e-19}, "its_activation_energy_near_300_K_eV": 0.06}}, "agreement_between_methods": {"the_level_lies": {"in the gap's lower half": "HSE06, DD-r²SCAN, HISS and r²SCAN"}, "the_lower_barrier_on_the_curves_is": {"neither, within 0.05 eV or both too high": "HSE06", "the hole's": "DD-r²SCAN and HISS", "the electron's": "r²SCAN"}, "the_electron's_capture_is": {"inverted": "HSE06, DD-r²SCAN, HISS and r²SCAN"}, "the_hole's_capture_is": {"not inverted": "HSE06 and r²SCAN", "inverted": "DD-r²SCAN and HISS"}, "range_of_λ_among_the_hybrids_as_percent_of_its_mean": 13}, "atoms_in_HSE06": {"orbital_that_takes_the_carrier": "By Löwdin's projections at x = 0.5 and one k-point, which can make like atoms differ, it has 41% on N1 (mostly p) and 30% on O1 (mostly p), and 1% on the half of the atoms that is furthest from the defect.", "bonds_and_near_distances_that_change_most_Å_from_+2_to_+1": ["In1–O8 2.464 → 3.074", "Ga2–O8 2.804 → 2.256", "In1–O1 2.351 → 2.143", "Zn3–N1 2.400 → 2.199", "Zn2–N1 2.381 → 2.187", "Ga1–N1 2.018 → 1.885"], "columns": "atom | place at x = 0, in Å from the defect's middle | move to x = 1, in Å | moments at x = 0 and 1, in μB | Bader charges likewise", "nearest_atoms": ["N1 | 0.24 0.14 -1.59 | -0.05 -0.03 0.09 | 0.94 0.47 | -0.19 -0.59", "Zn1 | -0.24 -0.14 1.59 | 0.02 0.02 0.03 | 0.00 0.00 | 1.33 1.33", "O1 | 0.74 0.43 -2.68 | -0.02 -0.01 -0.01 | 0.67 0.34 | -0.59 -0.75", "O2 | -0.19 -0.12 3.50 | -0.02 0.01 0.03 | 0.00 0.00 | -1.31 -1.31", "O3 | -0.15 -1.99 0.92 | -0.01 0.01 0.04 | 0.01 0.01 | -1.31 -1.31", "O4 | -1.78 0.86 0.91 | 0.00 0.00 0.06 | 0.01 0.01 | -1.31 -1.31", "Ga1 | 1.75 1.01 -0.58 | -0.13 -0.08 -0.03 | 0.08 0.02 | 1.92 1.91", "O5 | 1.48 0.85 1.19 | 0.02 0.00 0.03 | 0.02 0.00 | -1.31 -1.33", "Zn2 | -2.00 0.89 -1.25 | 0.12 -0.08 0.00 | 0.05 0.04 | 1.35 1.34", "Zn3 | -0.23 -2.18 -1.23 | -0.01 0.16 0.00 | 0.05 0.04 | 1.35 1.34", "O6 | -0.33 -2.04 -3.21 | -0.01 -0.07 -0.01 | 0.03 0.01 | -1.29 -1.30", "O7 | -1.93 0.75 -3.23 | -0.07 0.03 -0.01 | 0.03 0.01 | -1.29 -1.30", "In1 | -0.43 -0.24 -4.60 | 0.02 0.01 0.21 | 0.02 0.01 | 1.99 1.99", "O8 | -0.36 -0.19 -7.06 | 0.03 0.02 -0.40 | 0.00 0.00 | -1.34 -1.35", "Ga2 | -0.28 -0.15 -9.86 | -0.01 0.00 0.15 | 0.00 0.00 | 1.97 1.99"]}, "curves_in_HSE06": {"columns": "x | Q in u½Å | the cell's energy in eV above its own minimum, of N_O–Zn_Ga(+2) | of N_O–Zn_Ga(+1). Brackets mark a point that the curve leaves out, as one charge's electrons are changing their state there or before it, and a dash one that wasn't obtained.", "points": ["-1.05 | -4.85 | 2.691 | –", "-0.85 | -3.91 | 1.474 | –", "-0.61 | -2.84 | 0.658 | (2.875)", "-0.35 | -1.64 | 0.187 | 2.171", "0.00 | 0.00 | 0.000 | 1.178", "0.25 | 1.16 | 0.073 | 0.676", "0.50 | 2.31 | 0.271 | 0.312", "0.75 | 3.47 | 0.574 | 0.082", "1.00 | 4.63 | 0.967 | 0.000", "1.33 | 6.16 | (1.569) | 0.175", "1.60 | 7.41 | – | 0.649", "1.84 | 8.52 | – | 1.464", "2.06 | 9.52 | – | 2.682"]}, "host_crystal": {"primitive_cell_Å": ["6.6346 0.0248 0.0275", "-1.6479 2.8543 0.0000", "1.6985 0.9806 8.6074"], "supercell_matrix": [[-2, -3, 1], [0, 3, -1], [-1, -3, -1]], "nearest_image_Å": 13.2, "means_over_directions_in_r²SCAN": {"optical_permittivity": 4.05, "static_permittivity": 11.9, "mean_longitudinal_optical_phonon_meV": 70}, "masses_of_one_band_and_valley_in_HSE06": {"electron": {"density_of_states": 0.25, "harmonic_mean": 0.25}, "hole": {"density_of_states": 2.1, "harmonic_mean": 1.7}}}, "notes_on_the_results": {"notes_with_values_in_HSE06_unless_they_name_another_method": ["This N_O–Zn_Ga(+2) lies 0.52 eV above the lowest that was found at that charge, and so is metastable. The level between the two charges' lowest states is at 1.64 eV from the valence band's edge.", "N_O–Zn_Ga(+1) is never the lowest charge (a negative U), by at least 0.06 eV: +2 and -1 are equal at 1.57 eV from the valence band's edge, though their lowest states and its own aren't all on one kind of site."]}, "run_times": ["HSE06 relaxation and search for lower electronic states in our DFT code, 4 runs (168 atoms): 28 to 52 s each on one H100.", "HSE06 in our DFT code: both charges' relaxations, the points of both curves, and the searches for lower electronic states (168 atoms): 235 s on one H100.", "HSE06 relaxation of the perfect supercell, and band edges in the primitive cell, in our DFT code (168 atoms): 20 s on one H200.", "HSE06 electron–phonon couplings with the band edges in our DFT code (168 atoms): 213 s on one H100.", "DD-r²SCAN in our DFT code: both charges' relaxations, the points of both curves, and the searches for lower electronic states (168 atoms): 308 s on one H100.", "DD-r²SCAN relaxation of the perfect supercell, and band edges in the primitive cell, in our DFT code (168 atoms): 27 s on one H200.", "HISS in our DFT code: both charges' relaxations, the points of both curves, and the searches for lower electronic states (168 atoms): 304 s on one H100.", "HISS relaxation of the perfect supercell, and band edges in the primitive cell, in our DFT code (168 atoms): 41 s on one H200.", "r²SCAN in our DFT code: both charges' relaxations, the points of both curves, and the searches for lower electronic states (168 atoms): 1,297 s on 32 vCPUs (AMD EPYC 9755).", "r²SCAN relaxation of the perfect supercell, and band edges in the primitive cell, in our DFT code (168 atoms): 18 s on 32 vCPUs (AMD EPYC)."]}